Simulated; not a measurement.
{"formula": "La6BiAs4", "space_group": "Cmcm", "property": "relaxed structure and formation energy", "method": {"name": "r²SCAN+rVV10", "program": "dft"}, "notes": ["A learned potential took the relaxation's first steps, and DFT finished it. No distortion of lower symmetry was looked for, except any that an order of spins or orbitals brings, so the crystal may be unstable against one.", "Without spin–orbit coupling, which lowers free atoms of Tl, Pb, Bi and Po, the cohesive energy is too high.", "The states at the Fermi level are averaged over about 0.1 eV.", "A label such as La1 counts that element's sites, in the structure's order.", "The formation energy is relative to double hcp La, rhombohedral Bi and grey As.", "Our list of phases has no other structure of this formula, so none was compared."], "values": {"formation_energy_eV_per_atom": -1.588, "energy_above_hull_meV_per_atom": 0, "cohesive_energy_eV_per_atom": 5.24, "band_gap_eV": 0.0, "states_at_fermi_level_per_eV_per_atom": 0.42, "unenhanced_sommerfeld_coefficient_mJ_per_K2_per_mol_of_atoms": 1.0, "density_g_per_cm3": 6.39, "volume_Å3_per_atom": 31.69, "magnetic_order": "antiferromagnetic", "kind_of_order_is_decided_in_this_method": true, "net_moment_μB_per_formula_unit": 0.0, "formation_energy_with_spin_orbit_eV_per_atom": -1.588, "band_gap_with_spin_orbit_eV": 0.0, "states_at_fermi_level_with_spin_orbit_per_eV_per_atom": 0.42, "dimensions_of_bonding": 3, "is_polar": false, "nearest_neighbours_Å": {"La–As": 2.95, "La–Bi": 3.28}, "neighbours": {"La1": "6 As (2 at 3.07 and 4 at 3.10 Å) [LaAs₆ octahedron]", "La2": "2 As at 2.96 Å (137° apart) and 2 Bi at 3.28 Å [LaAs₂Bi₂, with angles of 84, 106 and 137°]", "La3": "5 As (1 at 3.02, 2 at 3.06 and 2 at 3.09 Å) and 1 Bi at 4.05 Å [LaAs₅ square pyramid]", "La4": "3 As (1 at 2.95 and 2 at 3.01 Å), 2 Bi at 3.44 Å and 1 La at 4.00 Å", "Bi": "8 La (2 at 3.28, 4 at 3.44 and 2 at 4.05 Å) [1 more La at 4.72 Å]", "As1 and As2": "6 La at 2.95 to 3.10 Å"}, "lowest_mixture_of_other_formulas": [{"formula": "LaAs", "space_group": "Fm-3m", "share_of_atoms": 0.727, "formation_energy_eV_per_atom": -1.834, "structure_is_from": "the Materials Project"}, {"formula": "La2Bi", "space_group": "I4/mmm", "share_of_atoms": 0.273, "formation_energy_eV_per_atom": -0.93, "structure_is_from": "the Materials Project"}], "energy_above_that_mixture_meV_per_atom": -1}, "structure": {"cell": {"a": 4.4, "b": 14.317, "c": 22.134}, "sites": [["La", "4a", 0, 0, 0], ["La", "4c", 0, 0.1666, 0.25], ["La", "8f", 0, 0.273, 0.5816], ["La", "8f", 0, 0.458, 0.1597], ["Bi", "4c", 0, 0.837, 0.25], ["As", "8f", 0, 0.0914, 0.1254], ["As", "8f", 0, 0.3623, 0.0418]], "relaxed_in": "r²SCAN+rVV10", "before_relaxation": {"source": "a calculated one from the Alexandria database", "space_group": "Cmcm", "cell": {"a": 4.416, "b": 14.341, "c": 22.218}, "sites": [["La", "4a", 0, 0, 0], ["La", "4c", 0, 0.1671, 0.25], ["La", "8f", 0, 0.2726, 0.5816], ["La", "8f", 0, 0.4586, 0.1591], ["Bi", "4c", 0, 0.8379, 0.25], ["As", "8f", 0, 0.0917, 0.1254], ["As", "8f", 0, 0.3623, 0.0415]]}}, "notes_on_the_results": {"notes": ["The values with spin–orbit coupling rest on a further run, with no atom moved and the spins started along c. All the others leave it out. The coupling's change in the states at the Fermi level is only rough, above all near a band's edge, since its tetrahedra aren't corrected for the bands' curvature.", "The hull is built from a list of measured and predicted phases of these elements, in the same method. Most of those were relaxed by a learned potential and then loosely by DFT, which in a few left the potential's cell as it was. Unlike the crystal, the competing phases and elements weren't searched for opposed orders of spins that no one atom holds, which could lower some of them.", "Through its 2 to 6 As, each La shares edges with 0 to 12 La, and corners with 6 to 10 La (La–As–La 90 to 179°). That count leaves out Bi.", "The relaxed crystal is itself among the listed phases, one from Alexandria.", "Each spin is spread over several atoms or lies between them. The spin density's absolute value adds up to 0.95 μB per formula unit, and the moments within atomic spheres, without their signs, to 0.22. The state that counts as parallel spins has a net moment of 0.92 μB per formula unit. DFT often gives a metal weak moments that the real one lacks, so this one's may not be real."], "on_the_method": {"known_error": "On compounds with a large volume per atom in our tests, it missed measured formation enthalpies by 0.06 eV per atom and volumes by 1.7% on average. Its competing phases and elements may have used any of our builds. Put on one zero, their energies agreed within 0.13 meV per atom in nine of ten, but about one magnetic run in fifty ended in another state."}}, "run_times": {"relaxation_and_ground_state": ["The learned potential PET-MAD, first guess at the structure, which DFT may not use (22 atoms): 17 s on 4 vCPUs (AMD EPYC).", "r²SCAN+rVV10 single point (22 atoms, 15 k-points, spin-polarised): 59 s on 4 vCPUs (Intel Xeon).", "r²SCAN+rVV10 single point, 8 runs: from 10 s (22 atoms, 48 k-points, light settings) to 92 s (22 atoms, 160 k-points, spin-polarised) on 16 vCPUs, summing to 6.6 min.", "r²SCAN+rVV10 relaxation, 2 runs (22 atoms, 54 k-points): 35 s (4 steps) and 88 s (spin-polarised, 5 steps) on 16 vCPUs (Intel Xeon).", "r²SCAN+rVV10 single point, 18 runs (spin-polarised, light settings): from 72 s (22 atoms, 24 k-points) to 6.5 min (44 atoms, 10 k-points) on 4 vCPUs (Intel Xeon), summing to 57 min.", "r²SCAN+rVV10 single point, 10 runs (44 atoms, spin-polarised): from 87 s (80 k-points) to 7.8 min (192 k-points) on 16 vCPUs, summing to 41 min.", "r²SCAN+rVV10 single point with band energies (44 atoms, 80 k-points, bands at 66 k-points, spin-polarised): 13 min on 16 vCPUs (Intel Xeon).", "r²SCAN+rVV10 single point with density of states (44 atoms, 24 k-points, 192-point k-mesh for the density of states, spin-polarised): 3.1 min on 16 vCPUs (Intel Xeon).", "r²SCAN+rVV10+SOC single point with density of states (44 atoms, 24 k-points, 192-point k-mesh for the density of states): 4.0 h on 16 vCPUs (Intel Xeon).", "Together these used 86 vCPU-hours."]}}